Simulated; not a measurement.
{"reaction": "InCl3(NCMe) → InCl3 + MeCN", "what": "Loss of NCMe from (acetonitrile)trichloroindium as a neutral molecule, in the gas", "ligands": {"NCMe": "acetonitrile"}, "about": "Each species is calculated as one uncharged molecule in vacuum, in its lowest form found, whatever its form in a real solid, liquid or vapour. Molecules are chosen to fill series, and some have never been made.", "series": ["Loss of NCMe from MCl3(NCMe) as a neutral molecule, in the gas", "Loss of L from InCl3L as a neutral molecule, in the gas", "Loss of NCMe from In(NCMe)Z3 as a neutral molecule, in the gas"], "method": {"program": "The DFT code, in Gaussian basis sets, with all electrons and scalar relativity (X2C).", "structures": "Shapes, conformers and spins were searched with the learned potential OrbMol-v2. The lowest few of each spin were then relaxed in PBE0-D3(BJ), which also gave the harmonic vibrations. That used x2c-TZVPPall on C and H, and the energies' basis on other atoms.", "energies": "Single points on those structures, each with a search for lower electronic states, in x2c-TZVPPall (quadruple zeta from K on) with added diffuse functions, and with no counterpoise correction. Open shells are unrestricted, and so is a singlet where that lowers it. Each species has the spin that is lowest in ωB97M-V, which is the main method. ωB97M(2) is a double hybrid.", "CCSD(T)": "On restricted Hartree–Fock orbitals, in x2c-TZVPPall, plus MP2's change on going to x2c-QZVPPall with added diffuse functions. Hf to Hg instead have cc-pwCVTZ-PP and cc-pwCVQZ-PP, with core potentials. The valence is correlated, with any shells just under it, and the rest is frozen. It isn't extrapolated to a complete basis.", "thermal_terms": "An ideal gas at 1 bar, of rigid rotors with PBE0-D3(BJ)'s unscaled harmonic vibrations. The entropy of modes under about 100 cm⁻¹ is damped by Grimme's formula. Only one conformer counts, so entropies and free energies of floppy molecules are rough. All the methods share these terms, and the spin–orbit shift.", "charges_and_bond_orders": "Intrinsic charges and spin populations come from the DFT code's own form of intrinsic atomic orbitals, and bond orders are Wiberg–Mayer indices in similar orbitals.", "spin_orbit_coupling": "Its shift is that of self-consistent two-component PBE0, in a triple-zeta basis with spin–orbit core potentials on heavy atoms. A light degenerate radical has its first-order lowering instead, and a free F, Cl or Br atom has its hydride's shift plus that lowering (an atom's from the DFT code's built-in PBE atom)."}, "check_against_measurements": "On 25 measured binding enthalpies of neutral ligands (mostly CO on transition metals, and amines and ethers on group 13), ωB97M-V is off by a mean of 13 kJ/mol (12%), and misses the marks that were set beforehand. Its changes between like molecules are 52% off, and 23 of the 27 clear ones have the right sign. The other methods' mean errors are PBE0-D3(BJ) 14% (a miss), r²SCAN-D4 17% (a miss), ωB97M(2) 27% (a miss), CCSD(T) 9.9% on 18. CCSD(T)'s leaves out 2 cases with a free Cu atom or opposed spins, withheld by a rule made after this check showed that such values can be far off.", "check_of_the_search": "Of 139 random reactions that were searched again, with 2.5 times the effort and other random starts, 0 of 263 species and 2 of 32 saddles came out over 4 kJ/mol lower. The largest fall in a barrier was 41 kJ/mol (13%). The reaction enthalpies moved by a mean of 0.1 kJ/mol (0.04%). That leaves out 1 whose repeat hadn't ended.", "products_less_reactants": {"enthalpy_at_298_K_kJ_per_mol": {"ωB97M-V": 87.7, "PBE0-D3(BJ)": 85.2, "r²SCAN-D4": 88.6, "ωB97M(2)": 89.8, "CCSD(T)": 87.5}, "agreement": "The 5 values agree on its sign. They span 5 kJ/mol, or 5% of ωB97M-V's.", "its_parts_kJ_per_mol": {"ωB97M-V electronic energy": 93.4, "spin–orbit shift": -0.1, "PBE0-D3(BJ) zero-point energy": -3.5, "heating to 298 K": -2.1}, "PBE0-D3(BJ)_entropy_at_298_K_J_per_mol_K": 128, "ωB97M-V_Gibbs_energy_at_1_bar_kJ_per_mol": {"298 K": 49, "500 K": 21, "700 K": -8}, "D3(BJ)_dispersion's_part_of_PBE0's_value_kJ_per_mol": 8.1}, "the_broken_bond_in_PBE0-D3(BJ)": {"ligand": "NCMe", "distances_Å": {"In–N": 2.289}, "bond_order": 0.36, "relaxed_force_constant_N_per_m": 77, "ligand's_intrinsic_charge_e": 0.23, "ligand's_Bader_charge_e": 0.1, "electronic_energy_to_part_the_unrelaxed_fragments_kJ_per_mol": 104, "their_relaxation_afterwards_kJ_per_mol": {"the rest": -13, "the ligand": 0}}, "ceilings_on_the_rate": {"method": "A rough ceiling, as no path was searched: the equilibrium constant, times the rate at which the two products would rejoin if every collision of hard spheres 5 Å across did so, and at most kT/h. A barrier to rejoining, a change of spin or the need to line up makes the real rate lower, perhaps by powers of ten. It's the forward rate alone, in the high-pressure limit, so a small molecule at a reactor's pressure can be far slower, and a surface far faster. The rates aren't checked against measurements, and an error of 10 kJ/mol changes one 8-fold at 300 °C. The methods share their entropies, whose error can be tenfold too, and isn't in the spread.", "200 °C": {"log10_of_the_rate_per_s": {"ωB97M-V": 7.1, "PBE0-D3(BJ)": 7.4, "r²SCAN-D4": 7.0, "ωB97M(2)": 6.9, "CCSD(T)": 7.1}, "spread_across_methods_in_powers_of_ten": 0.5, "in_ωB97M-V": {"set_by": "the products' parting", "ΔH_kJ_per_mol": 85, "log10_of_the_prefactor_of_exp(−ΔH/RT)_per_s": 16.5}}, "300 °C": {"log10_of_the_rate_per_s": {"ωB97M-V": 8.8, "PBE0-D3(BJ)": 9.0, "r²SCAN-D4": 8.7, "ωB97M(2)": 8.6, "CCSD(T)": 8.8}, "spread_across_methods_in_powers_of_ten": 0.4, "in_ωB97M-V": {"set_by": "the products' parting", "ΔH_kJ_per_mol": 83, "log10_of_the_prefactor_of_exp(−ΔH/RT)_per_s": 16.4}}, "400 °C": {"log10_of_the_rate_per_s": {"ωB97M-V": 10.0, "PBE0-D3(BJ)": 10.2, "r²SCAN-D4": 10.0, "ωB97M(2)": 9.9, "CCSD(T)": 10.0}, "spread_across_methods_in_powers_of_ten": 0.4, "in_ωB97M-V": {"set_by": "the products' parting", "ΔH_kJ_per_mol": 82, "log10_of_the_prefactor_of_exp(−ΔH/RT)_per_s": 16.4}}}, "species": [{"species": "InCl3(NCMe)", "name": "(acetonitrile)trichloroindium", "formula": "C2H3Cl3InN", "spin": "singlet", "starts_relaxed": {"by the learned potential": 40, "by DFT, until clearly higher": 1}, "in_PBE0-D3(BJ)": {"bonds_to_the_centre": [{"ligand": "Cl", "count": 3, "distances_Å": {"In–Cl": 2.324}, "bond_order": 0.84, "relaxed_force_constant_N_per_m": 205, "ligand's_intrinsic_charge_e": -0.41}, {"ligand": "NCMe", "count": 1, "distances_Å": {"In–N": 2.289}, "bond_order": 0.36, "relaxed_force_constant_N_per_m": 77, "ligand's_intrinsic_charge_e": 0.23}], "angles_degrees": {"Cl–In–Cl": [118], "Cl–In–N": [99]}, "centre's_charge_e": {"intrinsic": 0.99, "Bader": 1.7}, "dipole_moment_D": 9.35, "highest_filled_level_eV": -8.47, "orbital_gap_eV": 7.02, "zero_point_energy_kJ_per_mol": 131.2, "entropy_at_298_K_J_per_mol_K": 451, "strongest_harmonic_infrared_bands_[cm⁻¹,km/mol]": [[103, 24], [203, 23], [374, 143], [1453, 28], [2438, 131]], "atoms_Å": "In 0.000 0.000 0.000; Cl 0.406 -1.900 1.275; Cl -2.107 0.970 0.142; Cl 1.798 1.386 -0.492; C -0.478 -2.138 -4.353; C -0.338 -1.506 -3.066; N -0.227 -1.004 -2.045; H -0.371 -3.218 -4.242; H 0.291 -1.765 -5.028; H -1.463 -1.913 -4.764"}}, {"species": "InCl3", "name": "indium trichloride", "formula": "Cl3In", "spin": "singlet", "starts_relaxed": {"by the learned potential": 16, "by DFT, until clearly higher": 3}, "in_PBE0-D3(BJ)": {"bonds_to_the_centre": [{"ligand": "Cl", "count": 3, "distances_Å": {"In–Cl": 2.294}, "bond_order": 0.93, "relaxed_force_constant_N_per_m": 232, "ligand's_intrinsic_charge_e": -0.34}], "angles_degrees": {"Cl–In–Cl": [120]}, "centre's_charge_e": {"intrinsic": 1.03, "Bader": 1.63}, "dipole_moment_D": 0.0, "highest_filled_level_eV": -9.47, "orbital_gap_eV": 6.54, "zero_point_energy_kJ_per_mol": 8.5, "entropy_at_298_K_J_per_mol_K": 336, "strongest_harmonic_infrared_bands_[cm⁻¹,km/mol]": [[100, 13], [396, 140]], "atoms_Å": "In 0.000 0.000 0.000; Cl 0.502 -2.234 0.143; Cl -2.055 0.668 -0.773; Cl 1.552 1.567 0.632"}}, {"species": "MeCN", "name": "acetonitrile", "formula": "C2H3N", "smiles": "CC#N", "spin": "singlet"}], "run_times": ["search over shapes, conformers and spins, with the learned potential OrbMol-v2, 3 runs (4 to 10 atoms): 11 to 47 s each on 4 vCPUs (AMD EPYC).", "PBE0-D3(BJ) relaxations and vibrations, in the DFT code (10 atoms): 157 s on 8 vCPUs (AMD EPYC).", "single points in four functionals, with PBE0's charges and bond orders, in the DFT code (10 atoms): 96 s on 8 vCPUs (AMD EPYC).", "PBE0-D3(BJ) relaxations and vibrations, in the DFT code, 2 runs (4 to 6 atoms): 22 to 102 s each on 4 vCPUs (AMD EPYC).", "single points in four functionals, with PBE0's charges and bond orders, in the DFT code, 2 runs (4 to 6 atoms): 14 to 27 s each on 4 vCPUs (AMD EPYC).", "PBE0 single points without and with spin–orbit coupling, in the DFT code, 3 runs (4 to 10 atoms): 4 to 23 s each on 4 vCPUs (AMD EPYC).", "CCSD(T) in a triple-zeta basis, and MP2 in a quadruple-zeta one, in the DFT code (10 atoms): 122 s on 16 vCPUs (AMD EPYC).", "CCSD(T) in a triple-zeta basis, and MP2 in a quadruple-zeta one, in the DFT code (4 atoms): 11 s on 8 vCPUs (AMD EPYC).", "CCSD(T) in a triple-zeta basis, and MP2 in a quadruple-zeta one, in the DFT code (6 atoms): 6 s on 4 vCPUs (AMD EPYC).", "PBE0-D3(BJ) single points of the two unrelaxed fragments, in the DFT code (4 atoms): 9 s on 4 vCPUs (AMD EPYC)."]}